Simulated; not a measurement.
{"film": "amorphous In–Ga oxide (In:Ga = 1:1)", "defect": "an oxygen vacancy", "method": "Plane-wave PAW DFT in VASP 6.6.1, with the potentials In_d, Ga_d_GW, Zn, O and H, at 450 eV, in a periodic amorphous cell of about 72 metal atoms, made self-consistent at the one k-point (¼, ¼, ¼). Each run begins with a rough one in PBEsol, which in a charged cell gives a BRMIX warning, as it starts from neutral atoms. Every run is a single point at a structure that r²SCAN relaxed in our DFT code, in a cell that a learned potential had quenched. A defect's structure is a minimum from a search about one site. It needn't be the lowest there, nor its charge the stable one. The cell has one defect for about 100 O, and a uniform background cancels any charge. Its O are matched to the perfect film's by the least movement, which also names any vacant site, and a distance from the defect is from the nearest of that site and its H. r²SCAN and LAK are meta-GGAs, and HSE06 is a screened hybrid. A shift is a core electron's binding energy, as XPS sees it, less its element's mean in the perfect cell. An initial-state shift has no hole, and is that of the depth of r²SCAN's 1s level, for the metals too. A shift with the hole comes from the cost in total energy of taking an electron from one atom's O 1s, In 3d, Ga 2p or Zn 2p shell and out of the cell, while the valence electrons relax, without spin, and the atoms and the other core electrons are held. That cost less the 1s level's depth is set against its mean over eight O, or two atoms of that metal, drawn at random from the perfect cell, and the difference is added to the initial-state shift. A defect's cell is aligned with the perfect one on the levels of the half of the atoms that lie furthest from the defect. The atoms described are any hydroxyl's O, the nearest metal to any H on metal and, where electrons are trapped, the nearby metal or pair of metals whose spheres gain most s electrons in r²SCAN. Beside an H, those must also match the metals that hold the electrons in our DFT code. If that leaves no O or no metal, the most changed one is added, which is that within 4 Å whose 1s level the defect moves most, up or down. In, Ga and Zn count as bonded to O within 2.65, 2.35 and 2.5 Å, and to H within 2.45, 2.2 and 2.25, and H to O within 1.3.", "film's_making": "The film is modelled by 8 cubic, periodic and stoichiometric cells of 180 atoms, with no surface and no hydrogen of their own. A learned potential cooled each from a melt, at 10 K/ps from 1,900 to 700 K, at no pressure. r²SCAN relaxed the cells to zero pressure, though a cube keeps a shear stress of about 1 GPa, and aged them: it put a vacancy (neutral, and +2) or a proton at each O, or a hydride beside each metal atom, relaxed, undid that and relaxed again, and kept any form that was over 0.04 eV lower with no O–O or metal–metal bond. A wider search can still find lower ones. A sputtered or ALD film isn't made so, and its structure may differ.", "known_errors": "An initial-state shift can have the wrong sign beside a defect: in our first 450 or so defects, r²SCAN's hole added 0.4 to 1.0 eV at a hydroxyl, and took 0.3 to 1.0 eV from a metal with trapped electrons, 0.2 ± 0.1 from a hydride's metal and 0.1 ± 0.2 from an O beside a vacancy. Beside a charged defect that was alone, with no free carriers, the shifts would be roughly 0.2 eV higher for each positive charge and lower for each negative one, which can be 100% of them, and that isn't added. The few drawn atoms leave the zero of the shifts with a hole unsure by about 0.04 eV, or 8% of a shift of 0.5 eV. In five defects' cells, a cutoff of 600 eV or four k-points moved r²SCAN's shifts by at most 0.01 eV, or 2% of their mean size. Between gases, such shifts were within about 5% of those of PySCF with all electrons, though each metal had only two or three gases. No larger cell was tried, and no second code has repeated a film.", "lab_check": "Against hydroxyls' measured O 1s shifts in eight crystalline hydroxides and oxyhydroxides, r²SCAN's were 14% (0.16 eV) off on average, mostly too small, which passes our bar of 25%. LAK's and HSE06's were 12% off. In amorphous InGaZnO₄, ZnGa₂O₄ and ZnAl₂O₄, seven separations of O 1s from a metal's line, less the same in that metal's own oxide, were 92% (0.23 eV) off in r²SCAN, which misses that bar, though the sources themselves scatter by 0.1 to 0.3 eV. The shifts of metal–metal bonds in GaSe and InSe had the right sign and were 33% too small, but are too few for a test. No shift at a vacancy or a hydride was checked.", "series": "XPS shifts: oxygen vacancies in amorphous In–Ga oxide (In:Ga = 1:1)", "cell": {"name": "cell 8, site 73", "atoms_with_no_defect": "In36 Ga36 O108", "side_Å": 13.16, "film's_density_g/cm³": 6.02}, "charge": "+2", "metals_about_the_vacant_site_in_the_perfect_film": "In2Ga", "atoms_within_4_Å_of_the_defect_or_described_below,_by_their_numbers_in_this_cell,_xyz_in_Å": "the vacant site: 0.00 0.00 0.00; In 16: 1.28 -1.15 -1.53; In 12: -2.24 -0.43 -0.68; O 106: 1.24 -2.28 0.21; O 161: -0.87 -1.23 -2.14; O 162: -2.60 0.53 1.10; O 89: -1.82 -2.47 0.19; O 96: -2.00 1.58 -1.88; O 166: 2.39 -0.22 2.11; O 176: -0.22 3.19 0.82; O 95: 2.95 0.05 -1.49; O 121: 2.35 2.31 0.34; Ga 62: 0.91 0.15 3.20; O 170: -0.81 0.77 3.20; In 5: -0.31 -2.96 1.63; O 99: 0.31 -1.66 3.09; In 2: -1.64 2.36 2.17; In 35: -1.39 3.36 -0.89; Ga 64: 2.84 1.52 1.92; Ga 46: 3.22 1.79 -1.20; In 8: 3.17 -1.98 1.11", "about_this_form": ["A wider search in r²SCAN has since found a lower form at this site and charge."], "atoms": [{"line": "O 1s of atom 161", "is": "the most changed O within 4 Å", "neighbours_(and_how_many_O_each_metal_has)": "Ga at 2.01 Å (5 O), In at 2.16 Å (5 O), In at 2.24 Å (4 O), In at 2.34 Å (6 O)", "from_the_defect_Å": 2.62, "in_the_perfect_film": "Ga at 1.89 Å (5 O), In at 2.16 Å (6 O), In at 2.20 Å (6 O), In at 2.37 Å (5 O)", "moved_from_there_Å": 0.19, "initial-state_shift_in_r²SCAN_eV": 1.22, "of_which_the_change_from_the_perfect_film_eV": 0.66, "shift_with_the_hole_eV": {"r²SCAN": 0.82, "LAK": 0.83, "HSE06": 0.87}}, {"line": "In 3d of atom 12", "is": "the most changed metal within 4 Å", "neighbours": "O at 2.05, 2.08, 2.16, 2.26 and 2.35 Å; nearest metal In at 3.18 Å", "from_the_defect_Å": 2.38, "in_the_perfect_film": "O at 2.08, 2.16, 2.16, 2.17, 2.33 and 2.38 Å; nearest metal In at 3.25 Å", "moved_from_there_Å": 0.21, "initial-state_shift_in_r²SCAN_eV": 0.75, "of_which_the_change_from_the_perfect_film_eV": 0.59, "shift_with_the_hole_eV": {"r²SCAN": 0.7, "LAK": 0.69, "HSE06": 0.76}}], "other_atoms_within_4_Å": {"columns": "the atom (and its neighbours), its distance from the defect in Å, its initial-state shift in r²SCAN, and the change in that from the perfect film, in eV", "rows": ["In 16 (4 O, was 5 O) 2.30 0.74 0.45", "O 106 (In3) 2.61 0.08 0.37", "O 162 (In2Ga) 2.87 0.12 0.30", "O 89 (In4) 3.07 0.66 0.23", "O 96 (In3Ga) 3.16 0.65 0.02", "O 166 (InGa2) 3.20 0.23 -0.20", "O 176 (In3) 3.30 -0.24 0.06", "O 95 (InGa2) 3.31 0.18 0.23", "O 121 (InGa2) 3.32 0.60 0.24", "Ga 62 (5 O, was 4 O) 3.33 0.10 0.18", "O 170 (InGa2) 3.39 -0.12 -0.14", "In 5 (5 O) 3.40 0.09 0.12", "O 99 (In2Ga) 3.52 -0.62 -0.34", "In 2 (6 O) 3.60 0.17 -0.04", "In 35 (5 O) 3.74 -0.21 -0.10", "Ga 64 (4 O) 3.75 0.27 0.34", "Ga 46 (4 O) 3.88 0.22 0.04", "In 8 (6 O) 3.90 0.26 0.13"]}, "initial-state_shifts_in_r²SCAN_of_the_cell's_107_O": {"mean_change_from_the_perfect_film_of_the_11_within_4_Å_eV": 0.13, "greatest_eV": {"here": 1.22, "at_the_same_sites_in_the_perfect_film": 0.91}, "number_over_+0.8_eV": {"here": 4, "at_the_same_sites_in_the_perfect_film": 3}}, "rough_addition_to_the_shifts_beside_the_defect_if_it_were_alone,_with_no_background_or_free_carriers,_as_a_point_charge_in_the_film's_calculated_static_permittivity_eV": 0.39, "mean_seconds_for_one_hole_on_16_vCPUs,_with_the_last_two_starting_from_r²SCAN's_orbitals": {"the start in PBEsol": 256, "r²SCAN": 397, "LAK": 482, "HSE06": 2588}, "run_times": ["r²SCAN ground state, with core levels and field gradients, in VASP, 2 runs (179 to 180 atoms): 695 to 702 s each on 16 vCPUs (AMD EPYC, Intel Xeon).", "single points with a core hole in r²SCAN, then LAK, then HSE06, in VASP, 2 runs (179 atoms): 3,704 to 3,745 s each on 16 vCPUs (Intel Xeon).", "LAK ground state, with core levels and field gradients, in VASP (179 atoms): 993 s on 16 vCPUs (AMD EPYC).", "HSE06 ground state, with core levels and field gradients, in VASP (179 atoms): 3,599 s on 16 vCPUs (AMD EPYC)."]}